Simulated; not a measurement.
{"formula": "SrHfO3", "space_group": "Pnma", "property": "an insulator's quasiparticle gap, as photoemission measures it", "method": {"name": "a repeat of G₀W₀, starting from the crystal as relaxed in r²SCAN", "program": "VASP 6.6.1", "settings": {"start": "r²SCAN"}, "as_run": ["G₀W₀ was repeated only on a coarser k-mesh and with the smaller bases, with no estimate of the repeat's own error. The corrections for finer meshes and for the largest basis are our DFT code's in both results, and are unchecked."], "by_quantity": ["band gap, least direct gap: G₀W₀ from r²SCAN"], "the_first_calculation_in_general": "One step of many-body perturbation theory corrects a starting functional's band edges for screened exchange and correlation. Excitons, phonons and spin–orbit coupling, which usually lower absorption edges, are left out. Started from r²SCAN it averaged 0.1 eV above 24 simple solids' measured gaps, and started from HSE06 0.3, scattering by 0.2. From r²SCAN, shallow filled d levels left gaps too narrow, by 1.4 eV in CuCl and 0.5 in ZnO, probably partly because our basis is incomplete. Our DFT code calculates the quasiparticle levels. Our own scripts extrapolate them in plane waves and k-points, interpolate the corrections onto the crystal's denser bands, and for heavy atoms may estimate spin–orbit coupling from its effect in r²SCAN."}, "notes": ["VASP repeated G₀W₀ from r²SCAN on the ground state's structure, with its own PAW files, on 2 k-points. VASP also repeated the runs that extrapolate the basis, up to a cutoff of 165 eV in the screening, on a coarse mesh. The corrections for finer meshes and higher cutoffs are our DFT code's."], "caution": "Some of these results are doubtful; see the notes after them.", "structure": {"cell": {"a": 5.798, "b": 8.164, "c": 5.768}, "sites": [["Sr", "4c", 0.0264, 0.25, 0.4943], ["Hf", "4a", 0, 0, 0], ["O", "4c", 0.4849, 0.25, 0.5694], ["O", "8d", 0.2176, 0.5365, 0.7175]], "relaxed_in": "r²SCAN", "starting_structure": "a calculated one from the Materials Project"}, "values": {"band_gap_by_G₀W₀_from_r²SCAN_in_eV": 6.63, "least_direct_gap_by_G₀W₀_from_r²SCAN_in_eV": 6.65, "excess_of_the_least_direct_gap_over_the_band_gap_by_G₀W₀_from_r²SCAN_in_eV": 0.03}, "notes_on_the_results": {"notes": ["Band gap by G₀W₀: 6.63 eV with VASP's runs in place of those of our DFT code, against 6.54 from our DFT code alone. The least direct gap is 6.65 eV, against 6.58.", "G₀W₀ was repeated only on a coarser k-mesh and with the smaller bases, with no estimate of the repeat's own error. The corrections for finer meshes and for the largest basis are our DFT code's in both results, and are unchecked."]}, "run_times": {"this_calculation": ["VASP, G₀W₀@r²SCAN quasiparticle energies with their ground state, 2 runs (20 atoms, 2 k-points): 5.3 min (704 bands, 100 eV screening cutoff) and 5.6 min (752 bands, 105 eV screening cutoff) on 16 vCPUs.", "VASP, G₀W₀@r²SCAN quasiparticle energies with their ground state (20 atoms, 2 k-points, 1,380 bands, 165 eV screening cutoff): 5.8 min on 60 vCPUs (Intel Xeon).", "Together these used 8.7 vCPU-hours."]}}